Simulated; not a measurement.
{"formula": "Tl2VI2Br4", "space_group": "Immm", "property": "relaxed structure and formation energy", "method": {"name": "r²SCAN+U+rVV10 (U = 1 eV on V)", "program": "our DFT code", "known_error": "On oxides and halides with a U in our tests, it missed measured formation enthalpies by 0.03 eV per atom and volumes by 2% on average. Its competing phases and elements may have used any of our builds. Put on one zero, their energies agreed within 0.13 meV per atom in nine of ten, but about one magnetic run in fifty ended in another state."}, "notes": ["A learned potential took the relaxation's first steps, and DFT finished it. No distortion of lower symmetry was looked for, except any that an order of spins or orbitals brings, so the crystal may be unstable against one.", "The values with spin–orbit coupling rest on a further run, with no atom moved and the spins started along c. All the others leave it out. In our tests on six compounds, our DFT code and VASP differed by 0.01 eV per atom on average in the coupling's effect on the formation energy.", "The hull is built from a list of measured and predicted phases of these elements, in the same method. Most of those were relaxed by a learned potential and then loosely by DFT, which in a few left the potential's cell as it was.", "The energies of the metals with a U, and of O₂, F₂ and Cl₂, each have a shift that is fitted to measured formation enthalpies.", "Our list of phases has no other structure of this formula, so none was compared.", "Its gap is called direct or indirect in the zone of the magnetic cell, which is twice as large as the crystal's primitive cell and folds its bands.", "In our tests on five chlorides and bromides, the gap in r²SCAN with a U was up to 1.5 eV too narrow.", "r²SCAN+U+rVV10 can choose the wrong magnetic order, or give one to a crystal that really has none.", "A U can give moments to a compound with one d electron that really has none, as it does the metal SrVO₃, and VO₂, whose ions really pair.", "With a U, an order of the d orbitals can distort a crystal far more than it really does."], "caution": "Some of these results are doubtful; see the notes after them.", "structure": {"cell": {"a": 7.181, "b": 7.183, "c": 11.197}, "sites": [["Tl", "4i", 0, 0, 0.2192], ["V", "2b", 0, 0.5, 0.5], ["I", "4j", 0.5, 0, 0.246], ["Br", "8n", 0.2572, 0.2407, 0]], "relaxed_in": "r²SCAN+U+rVV10 (U = 1 eV on V)", "before_relaxation": {"source": "a calculated one from the Alexandria database", "space_group": "I4/mmm", "cell": {"a": 7.369, "c": 11.301}, "sites": [["Tl", "4d", 0, 0.5, 0.25], ["V", "2a", 0, 0, 0], ["I", "4e", 0, 0, 0.2447], ["Br", "8h", 0.2368, 0.2368, 0]]}}, "values": {"formation_energy_eV_per_atom": -0.77, "energy_above_hull_meV_per_atom": 79, "band_gap_eV": 0.47, "gap_is_direct": true, "least_direct_gap_eV": 0.47, "density_g_per_cm3": 5.94, "volume_Å3_per_atom": 32.08, "magnetic_order": "antiferromagnetic", "kind_of_order_is_decided_in_this_method": true, "net_moment_μB_per_formula_unit": 0.0, "formation_energy_with_spin_orbit_eV_per_atom": -0.727, "band_gap_with_spin_orbit_eV": 0.44, "dimensions_of_bonding": 3, "is_polar": false, "nearest_neighbours_Å": {"V–Br": 2.46, "V–I": 2.75, "Tl–Br": 3.52}, "neighbours": {"Tl": "8 Br (4 at 3.52 and 4 at 4.05 Å) and 4 I (2 at 3.60 and 2 at 3.61 Å)", "V": "4 Br at 2.46 Å and 2 I at 2.75 Å [VBr₄I₂ octahedron]", "I": "1 V at 2.75 Å and 4 Tl (2 at 3.60 and 2 at 3.61 Å)", "Br": "1 V at 2.46 Å and 4 Tl (2 at 3.52 and 2 at 4.05 Å)"}, "lowest_mixture_of_other_formulas": [{"formula": "Tl3V2Br9", "space_group": "P6_3/mmc", "share_of_atoms": 0.518, "formation_energy_eV_per_atom": -1.018, "structure_is_by_analogy": true}, {"formula": "TlI3", "space_group": "Pnma", "share_of_atoms": 0.222, "formation_energy_eV_per_atom": -0.383, "structure_is_from": "the Materials Project"}, {"formula": "VBr3", "space_group": "P-1", "share_of_atoms": 0.148, "formation_energy_eV_per_atom": -1.048, "structure_is_by_analogy": true}, {"formula": "TlI", "space_group": "Cmcm", "share_of_atoms": 0.111, "formation_energy_eV_per_atom": -0.724, "structure_is_from": "the Materials Project"}], "energy_above_that_mixture_meV_per_atom": 79}, "notes_on_the_results": {"notes": ["The crystal's relaxation began in space group I4/mmm with 9 atoms in the primitive cell, and didn't keep that symmetry.", "Through its 4 I and 8 Br, Tl shares faces with 6 Tl and 4 V, and corners with 12 Tl. Through its 2 I and 4 Br, V shares faces with 8 Tl.", "The formation energy is relative to hcp Tl, V's fitted energy, solid I₂ and solid Br₂.", "The spins lie 7.2 Å or more apart and hardly couple, so they would be paramagnetic at all but the lowest temperatures.", "Occupations of the d shells' natural orbitals, out of 1 for each spin, with U = 1 eV on V: V, majority 0.99, 0.47 × 2, 0.24, 0.21 and minority 0.36 × 2, 0.15, 0.14, 0.09.", "The electrons with a U may settle in several states, and this is the lowest that a search found in this cell. The orbitals with a U have less symmetry than the starting structure, and the atoms were free to follow.", "Spin–orbit coupling changes the gap by at most a third, and on average narrows the direct gaps by under a third of the least one, so the bands are taken not to be inverted by it."]}, "run_times": {"relaxation_and_ground_state": ["The learned potential PET-OMat, first guess at the structure, which DFT may not use (9 atoms): 7 s on 4 vCPUs (Intel Xeon).", "Our DFT code, r²SCAN+U+rVV10 single point (9 atoms, 32 k-points, spin-polarised): 82 s on 4 vCPUs (Intel Xeon).", "Our DFT code, r²SCAN+U+rVV10 search for the lowest filling of the orbitals, 3 runs (spin-polarised, light settings): from 35 s (18 atoms, 4 k-points) to 4.0 min (9 atoms, 2×2×2 k-mesh) on 4 vCPUs (Intel Xeon), summing to 6.3 min.", "Our DFT code, r²SCAN+U+rVV10 single point, 18 runs: from 12 s (9 atoms, 48 k-points, light settings) to 34 s (9 atoms, 32 k-points, spin-polarised) on 4 vCPUs (Intel Xeon), summing to 6.9 min.", "Our DFT code, r²SCAN+U+rVV10 single point, 4 runs (spin-polarised): from 9 s (9 atoms, 128 k-points) to 16 s (18 atoms, 32 k-points, light settings) on 16 vCPUs (Intel Xeon), summing to 50 s.", "Our DFT code, r²SCAN+U+rVV10 relaxation, 4 runs (spin-polarised): from 11 s (9 atoms, 128 k-points, 2 steps) to 37 s (18 atoms, 64 k-points, 2 steps) on 16 vCPUs (Intel Xeon), summing to 97 s.", "Our DFT code, r²SCAN+U+rVV10 single point with band energies, 3 runs (18 atoms, spin-polarised): from 22 s (64 k-points, bands at 15 k-points) to 74 s (64 k-points, bands at 75 k-points) on 16 vCPUs (Intel Xeon), summing to 2.0 min.", "Our DFT code, r²SCAN+U+rVV10+SOC single point with band energies, 2 runs (18 atoms, 30 k-points): 1.7 min (bands at 10 k-points) and 1.8 min (with a search for the band edges over many further k-points) on 16 vCPUs (Intel Xeon).", "Together these used 3.1 vCPU-hours."]}}